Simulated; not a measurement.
{"formula": "Pt2AuZn4", "space_group": "Cmmm", "property": "orbital make-up of the electronic states", "method": {"name": "r²SCAN, with Löwdin's projections of the states", "program": "our DFT code", "known_error": "In our tests on 61 crystals, our DFT code and VASP agreed within 0.05 eV on a centre and 1 point on a share nine times in ten, but another choice of orbitals often changes a share by 10 to 60% of itself, and typically moves a centre by 0.1 eV, or by 0.3 for an early metal's d and 0.7 for a metal's p."}, "notes": ["Our DFT code projects the states on free atoms' orbitals, made orthogonal by Löwdin's method, and our own script averages over energy, so counts and shares are approximate.", "A shell's centre is the mean energy of the middle 80% of its filled states, over all its element's atoms, and its marks are the means around their 10% and 90% points. Its count includes its share of the bonds, so a formally empty shell has one too.", "In our tests against measurement (in arXiv:1505.05245 and arXiv:2007.11150), r²SCAN put the d states of Zn and Cd 1.6 to 3.2 eV too high.", "Energies are from the Fermi level, and states are counted down to −12 eV, or −17 for Zn 3d. A shell may have gaps between its marks, so its centre is a mean and needn't be a level. Weight in a distant band can pull a mark far out, and the centre too.", "Densities of states are of both spins, and are converged to about 5%, except beside narrow peaks and in dips. Those at the Fermi level are averaged over about 0.1 eV, so beside a steep edge they take in its tail.", "These states are calculated without spin–orbit coupling, which would split Au 5d and Pt 5d."], "caution": "Some of these results are doubtful; see the notes after them.", "values": {"filled_shells": {"Pt 5d": {"electrons_per_atom": 9.3, "centre_eV": -3.71, "lower_mark_eV": -6.4, "upper_mark_eV": -2.1}, "Au 5d": {"electrons_per_atom": 9.8, "centre_eV": -5.38, "lower_mark_eV": -7.5, "upper_mark_eV": -3.5}, "Zn 3d": {"electrons_per_atom": 10.0, "centre_eV": -7.65, "lower_mark_eV": -8.1, "upper_mark_eV": -6.6}}, "states_at_the_fermi_level_per_eV_per_atom": 0.25, "mean_states_per_eV_per_atom_in_ranges_from_the_fermi_level": {"−1.5 to 0 eV": 0.25, "−0.3 to 0 eV": 0.27, "0 to 0.3 eV": 0.29, "0 to 1.5 eV": 0.29}, "shares_at_the_fermi_level_percent": {"Pt 5d": 23, "Au 5d": 2, "Zn 3d": 1, "the rest": 74}, "states_at_the_fermi_level_per_eV_per_atom_of_its_element": {"Pt 5d": 0.2, "Au 5d": 0.033, "Zn 3d": 0.006}}, "structure": {"cell": {"a": 5.696, "b": 8.853, "c": 4.392}, "sites": [["Pt", "4i", 0, 0.2594, 0], ["Au", "2c", 0.5, 0, 0.5], ["Zn", "4f", 0.25, 0.25, 0.5], ["Zn", "4g", 0.223, 0, 0]], "relaxed_in": "r²SCAN", "starting_structure": "a calculated one from the Alexandria database"}, "ground_state": {"method": "r²SCAN", "program": "our DFT code", "energy_above_hull_meV_per_atom": 13, "magnetic_order": "none"}, "notes_on_the_results": {"notes": ["Within 1.5 eV of the Fermi level the density of states, per eV and atom and averaged over about 0.1 eV, is highest (0.35) at +0.30 eV. Within 1.5 eV of the Fermi level it is lowest (0.19) at −0.80 eV.", "The rest of the states lies in shells that aren't named, such as most elements' outer s, or in no orbital, as between the atoms. At the Fermi level it is so large that the named shells are a poor description. Most metals' empty p shells aren't projected on, so their neighbours' counts and shares take in part of that weight."]}, "run_times": {"this_property": ["Our DFT code, r²SCAN single point with density of states (7 atoms, 8×8×8 k-mesh, 2,940-point k-mesh for the density of states): 19 s on 16 vCPUs (AMD EPYC)."]}}